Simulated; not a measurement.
{"series": "Ge adatoms on bare faces of compounds and semiconductors", "what_changes": "the substrate", "about": "These values are gathered from the members' own records, and the series may have further members that aren't given here. A pair of members is compared in the methods that have both. The methods disagree on it if two put it in opposite orders, each by more than any stated margin, and it's otherwise too close to tell if one is within that margin. Signs are counted likewise. A percentage is null where the mean size is within the margin. Agreement between methods doesn't show that they're right.", "quantities": [{"quantity": "barrier for hopping, in the easiest direction, in eV", "methods_and_checks": ["Plane-wave PAW in the DFT code. Sites and paths were searched on a learned potential that was corrected to each member's first method, and were converged in every semilocal one, while any hybrid's values are single points. A barrier for hopping is the highest saddle on the lowest route that was found from the adatom's lowest site to a copy of it, less that site's energy. On flat faces, mostly of metals, r²SCAN+rVV10's barriers have a median error of 26% against 87 measurements, which misses our mark of 20%. Only 9 of them weren't on metals."], "members": [{"member": "bare AlN(10-10)", "note": "Its own record lists a doubt.", "r²SCAN+rVV10": 0.158, "rev-vdW-DF2": 0.193, "PBEsol": 0.308, "HSE06": 0.141}, {"member": "bare CoSi₂(111), ending in a Si–Co–Si trilayer", "r²SCAN+rVV10": 0.627, "rev-vdW-DF2": 0.592, "RPBE": 0.662}, {"member": "bare GaAs(110)", "r²SCAN+rVV10": 0.487, "rev-vdW-DF2": 0.421, "PBEsol": 0.569, "HSE06": 0.442}, {"member": "bare GaN(10-10)", "note": "Its own record lists a doubt, and the adatom is only metastable on the surface. A rearranged structure has an adsorption energy of -3.52 eV in r²SCAN+rVV10.", "r²SCAN+rVV10": 0.468, "rev-vdW-DF2": 0.472, "PBEsol": 0.482, "HSE06": 0.595}, {"member": "bare Ge(100), with buckled dimers (p(2×2))", "r²SCAN+rVV10": 0.497, "rev-vdW-DF2": 0.389, "PBEsol": 0.367, "HSE06": 0.511}, {"member": "bare InAs(110)", "r²SCAN+rVV10": 0.477, "rev-vdW-DF2": 0.452, "PBEsol": 0.678, "HSE06": 0.493}, {"member": "bare InP(110)", "note": "Its own record lists a doubt.", "r²SCAN+rVV10": 0.36, "rev-vdW-DF2": 0.374, "PBEsol": 0.497, "HSE06": 0.335}, {"member": "bare MgO(100)", "note": "Its own record lists a doubt.", "r²SCAN+rVV10": 0.826, "rev-vdW-DF2": 0.598, "PBEsol": 0.578, "HSE06": 0.737}, {"member": "bare NiAl(110)", "r²SCAN+rVV10": 0.404, "rev-vdW-DF2": 0.34, "RPBE": 0.332}, {"member": "bare NiSi(010), in the setting Pnma, whose b is the shortest axis", "note": "Its own record lists a doubt.", "r²SCAN+rVV10": 0.793, "rev-vdW-DF2": 0.711, "RPBE": 0.718}, {"member": "bare RuAl(110)", "note": "Its own record lists a doubt.", "rev-vdW-DF2": 0.945, "r²SCAN+rVV10": 1.069, "RPBE": 0.884}, {"member": "bare Si(100), with buckled dimers (p(2×2))", "note": "Its own record lists a doubt.", "r²SCAN+rVV10": 0.669, "rev-vdW-DF2": 0.489, "PBEsol": 0.423, "HSE06": 0.603}, {"member": "bare TaC(100)", "r²SCAN+rVV10": 0.567, "rev-vdW-DF2": 0.529, "RPBE": 0.495}, {"member": "bare TiC(100)", "r²SCAN+rVV10": 0.136, "rev-vdW-DF2": 0.139, "RPBE": 0.113}, {"member": "bare TiN(100)", "note": "Its own record lists a doubt.", "r²SCAN+rVV10": 0.879, "rev-vdW-DF2": 0.721, "RPBE": 0.695}, {"member": "bare TiN(111), ending in Ti", "note": "Its own record lists a doubt.", "rev-vdW-DF2": 0.246, "r²SCAN+rVV10": 0.237, "RPBE": 0.218}, {"member": "bare WC(0001), ending in W", "r²SCAN+rVV10": 0.308, "rev-vdW-DF2": 0.363, "RPBE": 0.336}, {"member": "bare ZrN(100)", "note": "Its own record lists a doubt.", "r²SCAN+rVV10": 1.703, "rev-vdW-DF2": 1.421, "RPBE": 1.403}, {"member": "bare cubic TaN(100), distorted", "note": "Its own record lists a doubt.", "rev-vdW-DF2": 0.839, "r²SCAN+rVV10": 1.018, "RPBE": 0.843}, {"member": "bare monoclinic HfO₂(-111)", "note": "Its own record lists a doubt.", "r²SCAN+rVV10": 0.72, "rev-vdW-DF2": 0.769, "HSE06": 0.67}, {"member": "bare monoclinic ZrO₂(-111)", "note": "Its own record lists a doubt.", "r²SCAN+rVV10": 0.81, "rev-vdW-DF2": 0.814, "PBEsol": 1.043, "HSE06": 0.798}, {"member": "bare tetragonal W₂N(001), of the β-Mo₂N type", "note": "Its own record lists a doubt.", "rev-vdW-DF2": 1.398, "r²SCAN+rVV10": 1.536, "RPBE": 1.382}, {"member": "bare wurtzite ZnO(10-10)", "note": "Its own record lists a doubt, and the adatom is only metastable on the surface. A rearranged structure has an adsorption energy of -3.69 eV in r²SCAN+rVV10.", "r²SCAN+rVV10": 0.208, "rev-vdW-DF2": 0.16, "PBEsol": 0.139, "HSE06": 0.251}, {"member": "bare α-Al₂O₃(0001)", "r²SCAN+rVV10": 0.423, "rev-vdW-DF2": 0.361, "PBEsol": 0.379, "HSE06": 0.383}, {"member": "bare α-quartz SiO₂(0001), closed by siloxane bridges", "note": "Its own record lists a doubt.", "r²SCAN+rVV10": 0.179, "rev-vdW-DF2": 0.153, "PBEsol": 0.194, "HSE06": 0.109}, {"member": "bare β-Mo₂N(001)", "note": "Its own record lists a doubt.", "rev-vdW-DF2": 1.242, "r²SCAN+rVV10": 1.38, "RPBE": 1.171}, {"member": "bare θ-TaN(0001), ending in Ta", "note": "Its own record lists a doubt.", "rev-vdW-DF2": 0.349, "r²SCAN+rVV10": 0.296, "RPBE": 0.316}]}, {"quantity": "barrier for hopping, in any other direction, in eV", "methods_and_checks": ["Plane-wave PAW in the DFT code. Sites and paths were searched on a learned potential that was corrected to each member's first method, and were converged in every semilocal one, while any hybrid's values are single points. A barrier for hopping is the highest saddle on the lowest route that was found from the adatom's lowest site to a copy of it, less that site's energy. On flat faces, mostly of metals, r²SCAN+rVV10's barriers have a median error of 26% against 87 measurements, which misses our mark of 20%. Only 9 of them weren't on metals."], "members": [{"member": "bare AlN(10-10)", "note": "Its own record lists a doubt.", "r²SCAN+rVV10": 1.575, "rev-vdW-DF2": 1.568, "PBEsol": 1.759, "HSE06": 1.624}, {"member": "bare GaAs(110)", "r²SCAN+rVV10": 0.998, "rev-vdW-DF2": 0.907, "PBEsol": 0.928, "HSE06": 0.987}, {"member": "bare GaN(10-10)", "note": "Its own record lists a doubt, and the adatom is only metastable on the surface. A rearranged structure has an adsorption energy of -3.52 eV in r²SCAN+rVV10.", "r²SCAN+rVV10": 1.622, "rev-vdW-DF2": 1.705, "PBEsol": 1.544, "HSE06": 1.802}, {"member": "bare Ge(100), with buckled dimers (p(2×2))", "r²SCAN+rVV10": 1.061, "rev-vdW-DF2": 0.811, "PBEsol": 0.986, "HSE06": 1.185}, {"member": "bare InAs(110)", "r²SCAN+rVV10": 0.864, "rev-vdW-DF2": 0.731, "PBEsol": 0.833, "HSE06": 0.877}, {"member": "bare InP(110)", "note": "Its own record lists a doubt.", "r²SCAN+rVV10": 0.688, "rev-vdW-DF2": 0.677, "PBEsol": 0.702, "HSE06": 0.66}, {"member": "bare NiAl(110)", "r²SCAN+rVV10": 0.589, "rev-vdW-DF2": 0.545, "RPBE": 0.51}, {"member": "bare NiSi(010), in the setting Pnma, whose b is the shortest axis", "note": "Its own record lists a doubt.", "r²SCAN+rVV10": 1.033, "rev-vdW-DF2": 0.833, "RPBE": 0.902}, {"member": "bare RuAl(110)", "note": "Its own record lists a doubt.", "rev-vdW-DF2": 0.955, "r²SCAN+rVV10": 1.076, "RPBE": 0.893}, {"member": "bare Si(100), with buckled dimers (p(2×2))", "note": "Its own record lists a doubt.", "r²SCAN+rVV10": 0.94, "rev-vdW-DF2": 0.845, "PBEsol": 0.916, "HSE06": 0.966}, {"member": "bare anatase TiO₂(101)", "note": "Its own record lists a doubt.", "r²SCAN+rVV10": 1.336, "rev-vdW-DF2": 1.344, "PBEsol": 1.499, "HSE06": 0.741}, {"member": "bare monoclinic HfO₂(-111)", "note": "Its own record lists a doubt.", "r²SCAN+rVV10": 1.109, "rev-vdW-DF2": 1.013, "PBEsol": 1.099, "HSE06": 1.036}, {"member": "bare monoclinic ZrO₂(-111)", "note": "Its own record lists a doubt.", "r²SCAN+rVV10": 1.013, "rev-vdW-DF2": 1.081, "HSE06": 1.017}, {"member": "bare wurtzite ZnO(10-10)", "note": "Its own record lists a doubt, and the adatom is only metastable on the surface. A rearranged structure has an adsorption energy of -3.69 eV in r²SCAN+rVV10.", "r²SCAN+rVV10": 1.296, "rev-vdW-DF2": 1.442, "PBEsol": 1.254, "HSE06": 1.48}, {"member": "bare α-quartz SiO₂(0001), closed by siloxane bridges", "note": "Its own record lists a doubt.", "r²SCAN+rVV10": 0.191, "rev-vdW-DF2": 0.165, "PBEsol": 0.203, "HSE06": 0.119}], "agreement": {"margin": 0.02, "all methods": {"on_each_member's_sign": {"agree": 15, "disagree": 0}, "on_each_pair's_order": {"agree": 83, "disagree": 16, "too_close_to_tell": 6}}, "rev-vdW-DF2 against r²SCAN+rVV10": {"on_each_member's_sign": {"agree": 15, "disagree": 0}, "on_each_pair's_order": {"agree": 93, "disagree": 8, "too_close_to_tell": 4}, "mean_difference": -0.0513, "mean_absolute_difference_as_percent_of_the_mean_size": 9.0, "mean_absolute_difference_in_changes_between_members_as_percent_of_their_mean_size": 30.0}, "HSE06 against r²SCAN+rVV10": {"on_each_member's_sign": {"agree": 12, "disagree": 0}, "on_each_pair's_order": {"agree": 56, "disagree": 8, "too_close_to_tell": 2}, "mean_difference": -0.0166, "mean_absolute_difference_as_percent_of_the_mean_size": 10.7, "mean_absolute_difference_in_changes_between_members_as_percent_of_their_mean_size": 43.6}, "PBEsol against r²SCAN+rVV10": {"on_each_member's_sign": {"agree": 11, "disagree": 0}, "on_each_pair's_order": {"agree": 53, "disagree": 1, "too_close_to_tell": 1}, "mean_difference": 0.00391, "mean_absolute_difference_as_percent_of_the_mean_size": 6.0, "mean_absolute_difference_in_changes_between_members_as_percent_of_their_mean_size": 20.4}, "RPBE against r²SCAN+rVV10": {"on_each_member's_sign": {"agree": 3, "disagree": 0}, "on_each_pair's_order": {"agree": 2, "disagree": 0, "too_close_to_tell": 1}, "mean_difference": -0.131, "mean_absolute_difference_as_percent_of_the_mean_size": 14.6, "mean_absolute_difference_in_changes_between_members_as_percent_of_their_mean_size": 21.4}}}, {"quantity": "adsorption energy, in eV", "methods_and_checks": ["Plane-wave PAW in the DFT code. Sites and paths were searched on a learned potential that was corrected to each member's first method, and were converged in every semilocal one, while any hybrid's values are single points. An adsorption energy is from the clean slab and the free atom, and is negative where the atom binds. Against 26 measured adsorption energies of metal atoms, nearly all on metals, r²SCAN+rVV10's median error is 26% (0.53 eV; always guessing the measured median gives 15%), and it binds too strongly in 21. That misses our mark of 10%."], "members": [{"member": "bare AlN(10-10)", "note": "Its own record lists a doubt.", "r²SCAN+rVV10": -2.984, "rev-vdW-DF2": -3.0, "PBEsol": -3.236, "HSE06+D3(BJ)": -3.008}, {"member": "bare CoSi₂(111), ending in a Si–Co–Si trilayer", "r²SCAN+rVV10": -4.778, "rev-vdW-DF2": -4.536, "RPBE": -4.108}, {"member": "bare GaAs(110)", "r²SCAN+rVV10": -2.674, "rev-vdW-DF2": -2.743, "PBEsol": -3.0, "HSE06+D3(BJ)": -2.703}, {"member": "bare GaN(10-10)", "note": "Its own record lists a doubt, and the adatom is only metastable on the surface. A rearranged structure has an adsorption energy of -3.52 eV in r²SCAN+rVV10.", "r²SCAN+rVV10": -3.034, "rev-vdW-DF2": -3.102, "PBEsol": -3.136, "HSE06+D3(BJ)": -3.105}, {"member": "bare Ge(100), with buckled dimers (p(2×2))", "r²SCAN+rVV10": -3.444, "rev-vdW-DF2": -3.34, "PBEsol": -3.6, "HSE06+D3(BJ)": -3.379}, {"member": "bare InAs(110)", "r²SCAN+rVV10": -2.539, "rev-vdW-DF2": -2.626, "PBEsol": -2.916, "HSE06+D3(BJ)": -2.584}, {"member": "bare InP(110)", "note": "Its own record lists a doubt.", "r²SCAN+rVV10": -2.594, "rev-vdW-DF2": -2.686, "PBEsol": -2.872, "HSE06+D3(BJ)": -2.592}, {"member": "bare MgO(100)", "note": "Its own record lists a doubt.", "r²SCAN+rVV10": -1.807, "rev-vdW-DF2": -1.564, "PBEsol": -1.725, "HSE06+D3(BJ)": -1.802}, {"member": "bare NiAl(110)", "r²SCAN+rVV10": -4.159, "rev-vdW-DF2": -3.956, "RPBE": -3.446}, {"member": "bare NiSi(010), in the setting Pnma, whose b is the shortest axis", "note": "Its own record lists a doubt.", "r²SCAN+rVV10": -4.808, "rev-vdW-DF2": -4.566, "RPBE": -4.07}, {"member": "bare RuAl(110)", "note": "Its own record lists a doubt.", "rev-vdW-DF2": -5.038, "r²SCAN+rVV10": -5.28, "RPBE": -4.439}, {"member": "bare Si(100), with buckled dimers (p(2×2))", "note": "Its own record lists a doubt.", "r²SCAN+rVV10": -3.858, "rev-vdW-DF2": -3.624, "PBEsol": -3.937, "HSE06+D3(BJ)": -3.73}, {"member": "bare TaC(100)", "r²SCAN+rVV10": -4.157, "rev-vdW-DF2": -3.997, "RPBE": -3.366}, {"member": "bare TiC(100)", "r²SCAN+rVV10": -3.446, "rev-vdW-DF2": -3.445, "RPBE": -2.762}, {"member": "bare TiN(100)", "note": "Its own record lists a doubt.", "r²SCAN+rVV10": -3.616, "rev-vdW-DF2": -3.419, "RPBE": -2.715}, {"member": "bare TiN(111), ending in Ti", "note": "Its own record lists a doubt.", "rev-vdW-DF2": -4.867, "r²SCAN+rVV10": -4.99, "RPBE": -4.29}, {"member": "bare WC(0001), ending in W", "r²SCAN+rVV10": -4.714, "rev-vdW-DF2": -4.576, "RPBE": -3.963}, {"member": "bare ZrN(100)", "note": "Its own record lists a doubt.", "r²SCAN+rVV10": -4.518, "rev-vdW-DF2": -4.129, "RPBE": -3.517}, {"member": "bare anatase TiO₂(101)", "note": "Its own record lists a doubt.", "r²SCAN+rVV10": -3.014, "rev-vdW-DF2": -3.103, "PBEsol": -3.409, "HSE06+D3(BJ)": -2.43}, {"member": "bare cubic TaN(100), distorted", "note": "Its own record lists a doubt.", "rev-vdW-DF2": -3.833, "r²SCAN+rVV10": -4.044, "RPBE": -3.174}, {"member": "bare monoclinic HfO₂(-111)", "note": "Its own record lists a doubt.", "r²SCAN+rVV10": -2.421, "rev-vdW-DF2": -2.334, "PBEsol": -2.631, "HSE06+D3(BJ)": -2.37}, {"member": "bare monoclinic ZrO₂(-111)", "note": "Its own record lists a doubt.", "r²SCAN+rVV10": -2.546, "rev-vdW-DF2": -2.472, "PBEsol": -2.76, "HSE06+D3(BJ)": -2.506}, {"member": "bare tetragonal W₂N(001), of the β-Mo₂N type", "note": "Its own record lists a doubt.", "rev-vdW-DF2": -5.259, "r²SCAN+rVV10": -5.623, "RPBE": -4.608}, {"member": "bare wurtzite ZnO(10-10)", "note": "Its own record lists a doubt, and the adatom is only metastable on the surface. A rearranged structure has an adsorption energy of -3.69 eV in r²SCAN+rVV10.", "r²SCAN+rVV10": -2.705, "rev-vdW-DF2": -2.873, "PBEsol": -2.879, "HSE06+D3(BJ)": -2.63}, {"member": "bare α-Al₂O₃(0001)", "r²SCAN+rVV10": -1.993, "rev-vdW-DF2": -2.093, "PBEsol": -2.148, "HSE06+D3(BJ)": -1.995}, {"member": "bare α-quartz SiO₂(0001), closed by siloxane bridges", "note": "Its own record lists a doubt.", "r²SCAN+rVV10": -0.382, "rev-vdW-DF2": -0.353, "PBEsol": -0.293, "HSE06+D3(BJ)": -0.436}, {"member": "bare β-Mo₂N(001)", "note": "Its own record lists a doubt.", "rev-vdW-DF2": -4.975, "r²SCAN+rVV10": -5.239, "RPBE": -4.244}, {"member": "bare β-Si₃N₄(0001)", "note": "Its own record lists a doubt, and the adatom is only metastable on the surface. A rearranged structure has an adsorption energy of -4.32 eV in r²SCAN+rVV10.", "r²SCAN+rVV10": -4.138, "rev-vdW-DF2": -4.134, "PBEsol": -4.457, "HSE06+D3(BJ)": -4.114}, {"member": "bare θ-TaN(0001), ending in Ta", "note": "Its own record lists a doubt.", "rev-vdW-DF2": -4.977, "r²SCAN+rVV10": -5.225, "RPBE": -4.468}], "agreement": {"margin": 0.02, "all methods": {"on_each_member's_sign": {"agree": 29, "disagree": 0}, "on_each_pair's_order": {"agree": 381, "disagree": 18, "too_close_to_tell": 7}}, "rev-vdW-DF2 against r²SCAN+rVV10": {"on_each_member's_sign": {"agree": 29, "disagree": 0}, "on_each_pair's_order": {"agree": 395, "disagree": 3, "too_close_to_tell": 8}, "mean_difference": 0.107, "mean_absolute_difference_as_percent_of_the_mean_size": 4.3, "mean_absolute_difference_in_changes_between_members_as_percent_of_their_mean_size": 12.3}, "PBEsol against r²SCAN+rVV10": {"on_each_member's_sign": {"agree": 15, "disagree": 0}, "on_each_pair's_order": {"agree": 98, "disagree": 4, "too_close_to_tell": 3}, "mean_difference": -0.191, "mean_absolute_difference_as_percent_of_the_mean_size": 8.0, "mean_absolute_difference_in_changes_between_members_as_percent_of_their_mean_size": 17.4}, "HSE06+D3(BJ) against r²SCAN+rVV10": {"on_each_member's_sign": {"agree": 15, "disagree": 0}, "on_each_pair's_order": {"agree": 95, "disagree": 7, "too_close_to_tell": 3}, "mean_difference": 0.0499, "mean_absolute_difference_as_percent_of_the_mean_size": 3.0, "mean_absolute_difference_in_changes_between_members_as_percent_of_their_mean_size": 13.8}, "RPBE against r²SCAN+rVV10": {"on_each_member's_sign": {"agree": 14, "disagree": 0}, "on_each_pair's_order": {"agree": 85, "disagree": 4, "too_close_to_tell": 2}, "mean_difference": 0.816, "mean_absolute_difference_as_percent_of_the_mean_size": 17.7, "mean_absolute_difference_in_changes_between_members_as_percent_of_their_mean_size": 18.5}}}]}